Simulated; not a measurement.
{"formula": "MgMo6S8", "space_group": "R-3", "property": "plasma frequency and Fermi velocity", "method": {"name": "r²SCAN", "program": "The DFT code and BoltzTraP2 26.3.1", "known_error": "In our tests on 28 metals, its plasma frequencies missed the measured ones by 13% in the median and were mostly too high, most of all in the magnets Fe and FeSn, at 1.7 and 2.6 times the measured."}, "notes": ["BoltzTraP2 interpolated the bands from 342 irreducible k-points. The sums over the Fermi surface are at 300 K, without spin–orbit coupling. The plasma frequency is Drude's, unscreened. All electrons are taken to have one mean free path λ, which isn't calculated. Correlations that make electrons heavier are left out."], "structure": {"cell": {"a": 9.354, "c": 10.824}, "sites": [["Mg", "3a", 0, 0, 0], ["Mo", "18f", 0.0171, 0.1723, 0.3969], ["S", "6c", 0, 0, 0.2237], ["S", "18f", 0.011, 0.3834, 0.2532]], "relaxed_in": "r²SCAN", "starting_structure": "a guess, made by putting other elements into another crystal's structure, and relaxing or resizing it with learned potentials"}, "values": {"plasma_frequency_eV": 1.72, "rms_fermi_velocity_1e5_m_per_s": 1.83, "resistivity_times_mean_free_path_1e-16_ohm_m2": 32.5, "lowest_plasma_frequency_eV": 1.63, "highest_plasma_frequency_eV": 1.87, "resistivity_times_mean_free_path_along_best_axis_1e-16_ohm_m2": 27.9, "resistivity_times_mean_free_path_along_worst_axis_1e-16_ohm_m2": 35.5}, "ground_state": {"method": "r²SCAN", "program": "dft", "energy_above_hull_meV_per_atom": 31, "magnetic_order": "none"}, "notes_on_the_results": {"notes": ["The plasma frequency is 1.63 eV in the ab plane and 1.87 along c, with a root mean square of 1.72. On their own k-mesh, these sums have 0.61 states per eV and atom at the Fermi level.", "The resistivity times λ is 35.5 × 10⁻¹⁶ Ω m² in the ab plane and 27.9 along c, with a harmonic mean of 32.5.", "The remaining notes are on the crystal's structure and ground state.", "Another structure of this formula, one from the Materials Project in space group P-1, lies 23 meV per atom below the crystal.", "The ground state's Fermi level lies about 0.4 eV below a gap of about 1.1 eV, with 2 holes between them for every 15 atoms."]}, "run_times": {"this_property": ["r²SCAN single point with band energies, 5 runs (15 atoms, 196 k-points): from 7 s (bands at 46 k-points) to 25 s (bands at 320 k-points) on 16 vCPUs (AMD EPYC), summing to 95 s.", "BoltzTraP2, band interpolation and Boltzmann transport, 3 runs (15 atoms, 5 bands): from 2 s (148 irreducible k-points) to 4 s (342 irreducible k-points) on 4 vCPUs, summing to 10 s.", "Together these used 26 vCPU-minutes."]}}